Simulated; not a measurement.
{"formula": "Lu2Br3", "space_group": "C2/m", "property": "band gap", "method": {"name": "HSE06, without phonons or spin–orbit coupling, but for the values that name the coupling", "program": "dft", "known_error": "In our tests on 150 semiconductors to which it gave 1 to 4 eV, HSE06 missed the measured gap by 0.3 eV on average, and was up to about 1 eV too narrow in ionic ones."}, "notes": ["HSE06's band edges were sought on its k-mesh, at points where the ground state's bands lie at or near their edges, and where its own levels pointed to a narrower gap. So a place that symmetry doesn't fix is usually taken from those bands, and is only rough.", "Coordinates of k are in the reciprocal axes of the conventional cell."], "values": {"band_gap_eV": 1.26, "gap_type": "indirect", "valence_top_at": "Γ", "conduction_bottom_at": "near k = (0, 0.44, 0.5)", "least_direct_gap_eV": 1.53, "least_direct_gap_at": "Γ", "band_gap_with_spin_orbit_eV": 1.25}, "structure": {"cell": {"a": 16.807, "b": 3.763, "c": 9.995, "beta": 109.59}, "sites": [["Lu", "4i", 0.0831, 0, 0.4631], ["Lu", "4i", 0.4173, 0, 0.2452], ["Br", "4i", 0.1437, 0, 0.9668], ["Br", "4i", 0.2932, 0, 0.3703], ["Br", "4i", 0.4188, 0, 0.7532]], "relaxed_in": "r²SCAN+rVV10", "starting_structure": "a calculated one from the Alexandria database"}, "ground_state": {"method": "r²SCAN+rVV10", "program": "dft", "energy_above_hull_meV_per_atom": 27, "band_gap_eV": 0.9, "magnetic_order": "none"}, "notes_on_the_results": {"notes": ["The gap with spin–orbit coupling is HSE06's, less the 0.01 eV that the coupling takes from the gap in r²SCAN on this structure.", "The remaining notes are on the crystal's structure and ground state.", "Another structure of this formula, one built by analogy with a form of Y₂Br₃, in space group C2/m too but with its atoms arranged differently, lies 5 meV per atom below the crystal."]}, "run_times": {"this_property": ["HSE06 single point with band energies (10 atoms, 60 k-points, bands at 7 k-points): 30 s on 16 vCPUs (Intel Xeon).", "r²SCAN single point, 2 runs (10 atoms): 4 s (36 k-points) and 11 s (144 k-points) on 4 vCPUs (AMD EPYC).", "r²SCAN single point with band energies (10 atoms, 90 k-points, bands at 140 k-points): 12 s on 16 vCPUs (Intel Xeon).", "r²SCAN single point with band energies (10 atoms, 90 k-points, bands at 38 k-points): 13 s on 4 vCPUs (AMD EPYC).", "r²SCAN+SOC single point with band energies (10 atoms, 60 k-points, with a search for the band edges over many further k-points): 22 s on 16 vCPUs (Intel Xeon).", "Together these used 19 vCPU-minutes.", "Of these, the runs added for a study of the band edges with spin–orbit coupling (methods run: r²SCAN, r²SCAN+SOC) used 11 vCPU-minutes.", "A calculation may also rest on runs that weren't added for it."]}}